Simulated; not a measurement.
{"series": "Permittivity and gap: anatase TiO₂ with 4 Al for Ti in 8 formula units, made neutral, in the lowest arrangement found, stress-free", "what_changes": "what makes it neutral", "about": "These values are gathered from the members' own records, and the series may have further members that aren't given here. A pair of members is compared in the methods that have both. The methods disagree on it if two put it in opposite orders, each by more than any stated margin, and it's otherwise too close to tell if one is within that margin. Signs are counted likewise. A percentage is null where the mean size is within the margin. Agreement between methods doesn't show that they're right.", "quantities": [{"quantity": "1000 over the mean static permittivity", "methods_and_checks": ["DFT in VASP at 0 K, in small ordered cells, from structures that the learned potential PET-MAD proposed. Each functional has its own relaxations. A ferroelectric cell's permittivity is that of one frozen domain. So a dopant or strain that makes it more polar can lower it here, and yet raise it at room temperature, by bringing the Curie point nearer. No such permittivity has a check against measurements. Of the checks against measurements that bear on such cells, r²SCAN+rVV10 passed 1 and missed 3, as the members' records say. It missed the check of changes with doping and alloying. A doped cell is one arrangement in one shape of cell, either of which can decide the sign of a change."], "members": [{"member": "2 O vacancies", "note": "As the cell repeats, its added Al atoms form endless rows of sites under 4 Å apart. The anatase cell is at the edge of what counts as that phase, since in r²SCAN+rVV10, PBEsol and the LDA its bonds or its shape have changed by more than the search itself allowed. Its own record lists a doubt.", "r²SCAN+rVV10": 61.7, "PBEsol": 65.5, "LDA": 68.0}, {"member": "4 Sb for Ti", "note": "As the cell repeats, its added Al and Sb atoms form an endless network of sites under 4 Å apart.", "r²SCAN+rVV10": 113.0, "PBEsol": 107.0, "LDA": 112.0}, {"member": "4 Ta for Ti", "note": "As the cell repeats, its added Al and Ta atoms form an endless network of sites under 4 Å apart.", "r²SCAN+rVV10": 75.9, "PBEsol": 73.7, "LDA": 76.4}], "agreement": {"margin": 0.8, "all methods": {"on_each_member's_sign": {"agree": 3, "disagree": 0}, "on_each_pair's_order": {"agree": 3, "disagree": 0}}, "PBEsol against r²SCAN+rVV10": {"on_each_member's_sign": {"agree": 3, "disagree": 0}, "on_each_pair's_order": {"agree": 3, "disagree": 0}, "mean_difference": -1.47, "mean_absolute_difference_as_percent_of_the_mean_size": 4.8, "mean_absolute_difference_in_changes_between_members_as_percent_of_their_mean_size": 19.1}, "LDA against r²SCAN+rVV10": {"on_each_member's_sign": {"agree": 3, "disagree": 0}, "on_each_pair's_order": {"agree": 3, "disagree": 0}, "mean_difference": 1.93, "mean_absolute_difference_as_percent_of_the_mean_size": 3.1, "mean_absolute_difference_in_changes_between_members_as_percent_of_their_mean_size": 14.2}}}, {"quantity": "the permittivity between fields of ±1 MV/cm along the most polarisable axis", "methods_and_checks": ["DFT in VASP at 0 K, in small ordered cells, from structures that the learned potential PET-MAD proposed. Each functional has its own relaxations. Of the checks against measurements that bear on such cells, r²SCAN+rVV10 passed none and missed 1, as the members' records say. A doped cell is one arrangement in one shape of cell, either of which can decide the sign of a change."], "members": [{"member": "2 O vacancies", "note": "As the cell repeats, its added Al atoms form endless rows of sites under 4 Å apart. The anatase cell is at the edge of what counts as that phase, since in r²SCAN+rVV10, PBEsol and the LDA its bonds or its shape have changed by more than the search itself allowed. Its own record lists a doubt.", "r²SCAN+rVV10": 20.4, "PBEsol": 17.9, "LDA": 16.7}, {"member": "4 Sb for Ti", "note": "As the cell repeats, its added Al and Sb atoms form an endless network of sites under 4 Å apart.", "r²SCAN+rVV10": 9.23, "PBEsol": 9.79, "LDA": 9.22}, {"member": "4 Ta for Ti", "note": "As the cell repeats, its added Al and Ta atoms form an endless network of sites under 4 Å apart.", "r²SCAN+rVV10": 14.5, "PBEsol": 14.7, "LDA": 14.4}], "agreement": {"margin": 0.5, "all methods": {"on_each_member's_sign": {"agree": 3, "disagree": 0}, "on_each_pair's_order": {"agree": 3, "disagree": 0}}, "PBEsol against r²SCAN+rVV10": {"on_each_member's_sign": {"agree": 3, "disagree": 0}, "on_each_pair's_order": {"agree": 3, "disagree": 0}, "mean_difference": -0.58, "mean_absolute_difference_as_percent_of_the_mean_size": 7.4, "mean_absolute_difference_in_changes_between_members_as_percent_of_their_mean_size": 27.4}, "LDA against r²SCAN+rVV10": {"on_each_member's_sign": {"agree": 3, "disagree": 0}, "on_each_pair's_order": {"agree": 3, "disagree": 0}, "mean_difference": -1.27, "mean_absolute_difference_as_percent_of_the_mean_size": 8.6, "mean_absolute_difference_in_changes_between_members_as_percent_of_their_mean_size": 33.0}}}, {"quantity": "the gap, in eV", "methods_and_checks": ["DFT in VASP at 0 K, in small ordered cells, from structures that the learned potential PET-MAD proposed. Each functional has its own relaxations, but for the hybrids and any G₀W₀, which are on the r²SCAN+rVV10 structures. Of the checks against measurements that bear on such cells, HSE06 passed 1 and missed none, as the members' records say. A doped cell is one arrangement in one shape of cell, either of which can decide the sign of a change."], "members": [{"member": "2 O vacancies", "note": "As the cell repeats, its added Al atoms form endless rows of sites under 4 Å apart. The anatase cell is at the edge of what counts as that phase, since in r²SCAN+rVV10, PBEsol and the LDA its bonds or its shape have changed by more than the search itself allowed. Its own record lists a doubt.", "r²SCAN+rVV10": 3.63, "PBEsol": 3.22, "LDA": 3.24, "HSE06": 4.93, "dielectric-dependent hybrid": 5.52}, {"member": "4 Sb for Ti", "note": "As the cell repeats, its added Al and Sb atoms form an endless network of sites under 4 Å apart.", "r²SCAN+rVV10": 3.39, "PBEsol": 2.5, "LDA": 2.72, "HSE06": 4.57, "dielectric-dependent hybrid": 5.57}, {"member": "4 Ta for Ti", "note": "As the cell repeats, its added Al and Ta atoms form an endless network of sites under 4 Å apart.", "r²SCAN+rVV10": 4.46, "PBEsol": 3.9, "LDA": 3.9, "HSE06": 5.57, "dielectric-dependent hybrid": 6.28}], "agreement": {"margin": 0.02, "all methods": {"on_each_member's_sign": {"agree": 3, "disagree": 0}, "on_each_pair's_order": {"agree": 2, "disagree": 1}}, "PBEsol against r²SCAN+rVV10": {"on_each_member's_sign": {"agree": 3, "disagree": 0}, "on_each_pair's_order": {"agree": 3, "disagree": 0}, "mean_difference": -0.62, "mean_absolute_difference_as_percent_of_the_mean_size": 16.2, "mean_absolute_difference_in_changes_between_members_as_percent_of_their_mean_size": 44.9}, "LDA against r²SCAN+rVV10": {"on_each_member's_sign": {"agree": 3, "disagree": 0}, "on_each_pair's_order": {"agree": 3, "disagree": 0}, "mean_difference": -0.54, "mean_absolute_difference_as_percent_of_the_mean_size": 14.1, "mean_absolute_difference_in_changes_between_members_as_percent_of_their_mean_size": 26.2}, "HSE06 against r²SCAN+rVV10": {"on_each_member's_sign": {"agree": 3, "disagree": 0}, "on_each_pair's_order": {"agree": 3, "disagree": 0}, "mean_difference": 1.2, "mean_absolute_difference_as_percent_of_the_mean_size": 31.3, "mean_absolute_difference_in_changes_between_members_as_percent_of_their_mean_size": 17.8}, "dielectric-dependent hybrid against r²SCAN+rVV10": {"on_each_member's_sign": {"agree": 3, "disagree": 0}, "on_each_pair's_order": {"agree": 2, "disagree": 1}, "mean_difference": 1.96, "mean_absolute_difference_as_percent_of_the_mean_size": 51.3, "mean_absolute_difference_in_changes_between_members_as_percent_of_their_mean_size": 33.6}}}]}